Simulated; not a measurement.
{"formula": "CaLaAuTe3", "space_group": "Cmcm", "property": "Mössbauer parameters", "of": {"nucleus": "197Au"}, "method": {"name": "r²SCAN+rVV10", "program": "dft", "known_error": "Those of linear gold(I) were 11 to 38% too small, and those of square-planar gold(III) up to 1.9 mm/s off, most of all where the measured one is near zero."}, "notes": ["Spin–orbit coupling is left out, which can move the gradients at and beside Au and Te. In our tests it moved some heavy elements' by next to nothing, and Bi's in Bi₂Se₃ by over half.", "Where the asymmetry is near 1, the signs and Vzz's axis say little.", "The remaining notes are on the crystal's structure and ground state.", "Without spin–orbit coupling, a narrow gap in r²SCAN+rVV10 of a compound of Sb, Te, Hg or Tl can be too wide as well as too narrow.", "With spin–orbit coupling a gap in r²SCAN+rVV10 is usually too narrow, so it needn't be nearer the real one than the gap without."], "values": {"sites": {"Au": {"isomer_shift_mm_per_s": null, "quadrupole_splitting_mm_per_s": 0.9, "Vzz_1e21_V_per_m2": 7.41, "asymmetry": 0.98}}}, "structure": {"cell": {"a": 4.347, "b": 14.543, "c": 11.682}, "sites": [["Ca", "4c", 0, 0.2339, 0.25], ["La", "4a", 0, 0, 0], ["Au", "4c", 0, 0.5282, 0.25], ["Te", "4c", 0, 0.9031, 0.25], ["Te", "8f", 0, 0.348, 0.571]], "relaxed_in": "r²SCAN+rVV10", "starting_structure": "a calculated one from the Open Quantum Materials Database"}, "ground_state": {"method": "r²SCAN+rVV10", "program": "dft", "energy_above_hull_meV_per_atom": 86, "magnetic_order": "none"}, "notes_on_the_results": {"notes": ["The parameters are for atoms at rest. Velocities are for the γ ray of 77.3 keV. The splitting has the sign of eQVzz, for the ground level's tabulated quadrupole moment Q of +547 mb (Stone, IAEA, INDC(NDS)-0833, 2021).", "At Au the isomer shift comes out as −0.29 mm/s.", "At Au the asymmetry is so near 1 that the quadrupole splitting and Vzz have no sign.", "By Löwdin's projections in the DFT code, Au's d orbitals hold 9.75 electrons, and dxy + dx²−y² − (dxz + dyz)/2 − dz² is −0.02, with z along the axis of Vzz. These counts move charge from anions to cations, so they compare only between sites with like neighbours, and to about 0.03 electron. A positive imbalance makes Vzz more positive, but uneven p orbitals, which aren't counted, often outweigh it.", "The isomer shift is against a source in Pt, from the density at the nucleus by a straight line that is fitted to the measured shifts of 12 sites. It misses those by nearly a fifth of their range, so the shift isn't given as a value.", "The remaining notes are on the crystal's structure and ground state.", "The crystal's relaxation began in space group Pnma with 24 atoms in the primitive cell, and ended within 0.03 Å of the higher symmetry of space group Cmcm."]}, "run_times": {"this_property": ["r²SCAN+rVV10 single point with electric field gradients (12 atoms, 120 k-points): 41 s on 4 vCPUs (Intel Xeon).", "r²SCAN+rVV10 single point (12 atoms, 120 k-points): 43 s on 4 vCPUs (Intel Xeon).", "Together these used 5.6 vCPU-minutes."]}}